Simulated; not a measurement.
{"formula": "AcBr3", "space_group": "P6_3/m", "property": "refractive index and optical absorption", "method": {"name": "r²SCAN+rVV10 by independent particles, moved to HSE06's gap, without excitons, local fields, phonons or spin–orbit coupling", "program": "dft", "known_error": "In our tests on 54 crystals with direct gaps over 1.2 eV, it missed the refractive index measured below the gap by 3% on average, while Abbe numbers were about a quarter too high, and absorption near the edge was often only half the measured."}, "notes": ["The onsets rest on HSE06's gap, which is too narrow in such halides, and leave out excitons, which lower a real edge and so take back part of that error. In our tests on five, that gap lay from 1.5 eV under the measured edge of absorption to 0.3 above it.", "The remaining notes are on the crystal's structure and ground state.", "The gap of a halide in r²SCAN+rVV10 is typically 25 to 35% too narrow, by our tests.", "With spin–orbit coupling a gap in r²SCAN+rVV10 is usually too narrow, so it needn't be nearer the real one than the gap without."], "caution": "Some of these results are doubtful; see the notes after them.", "values": {"refractive_index_at_long_wavelengths": 1.96, "electronic_permittivity": 3.85, "refractive_index_at_589_nm": 2.01, "refractive_index_at_589_nm_by_polarisation": {"across c": 1.99, "along c": 2.03}, "birefringence_at_long_wavelengths": 0.034, "birefringence_at_589_nm": 0.036, "abbe_number": 32, "onset_of_direct_absorption_at_1_per_μm_eV": 5.7, "onset_above_band_gap_eV": 0.52, "onset_of_direct_absorption_at_10_per_μm_eV": 6.14, "direct_absorption_at_589_nm_per_μm": 0, "efficiency_of_an_ideal_solar_cell_0.5_μm_thick_by_direct_absorption_percent": 0.0}, "structure": {"cell": {"a": 8.08, "c": 4.707}, "sites": [["Ac", "2c", "1/3", "2/3", 0.25], ["Br", "6h", 0.3826, 0.0857, 0.25]], "relaxed_in": "r²SCAN+rVV10", "starting_structure": "a measured one from the Crystallography Open Database"}, "ground_state": {"method": "r²SCAN+rVV10", "program": "dft", "energy_above_hull_meV_per_atom": 0, "magnetic_order": "none"}, "notes_on_the_results": {"notes": ["Every transition is moved up by 0.63 eV, which makes the least direct gap 5.17 eV, as in HSE06. That is also its band gap.", "The transition across r²SCAN+rVV10's least direct gap, at Γ, is forbidden or nearly so: its Kane energy 2|p|²/m is under 0.01 eV. The first transition at that point whose mean Kane energy is 1 eV or more lies 1.06 eV higher.", "Direct absorption that is under 1 per μm, but can still matter in a thick piece, begins at the least direct gap of 5.17 eV.", "Some polarisation reaches 1 per μm at 5.67 eV, and at 5.87 eV all of them do, a spread of 0.20 eV. By axis, it is first reached at 5.67 eV across c and 5.87 eV along c.", "Up to 12 eV, the mean ε₂, smoothed, has peaks of 9.0 at 7.8 eV and 2.1 at 11.6 eV.", "Spin–orbit coupling, which is left out, narrows the least direct gap by 0.23 eV, and may move the onsets by as much.", "The remaining notes are on the crystal's structure and ground state.", "Only estimates put some other structures of this formula higher, so one may still be lower. They rest partly on a stored DFT result in the DFT code's r²SCAN+D4, shifted by a fit to the scale of the DFT code's r²SCAN+rVV10, and partly on a structure that a learned potential relaxed, and DFT didn't."]}, "run_times": {"this_property": ["HSE06 single point with band energies (8 atoms, 36 k-points, bands at 2 k-points): 1.8 min on 16 vCPUs (AMD EPYC).", "r²SCAN+rVV10 single point with independent-particle optics, 2 runs (8 atoms, 96 k-points): 26 s (1 k-point for the optics, 50 empty bands) and 6.7 min (71 empty bands) on 4 vCPUs (AMD EPYC).", "Together these used 57 vCPU-minutes."]}}